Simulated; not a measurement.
{"formula": "B6P", "space_group": "R-3m", "property": "sound speeds, the Debye temperature, and rough estimates of the thermal conductivity", "method": {"name": "Christoffel's equation for sound, starting from the crystal as relaxed in optB86b-vdW", "program": "VASP 6.6.1", "run_in": "optB86b-vdW", "by_quantity": ["Debye temperature, longitudinal speed of sound, transverse speed of sound: optB86b-vdW, from the elastic constants"], "in_general": "The elastic constants, from strained cells in the ground state's own method, give the speeds and the Debye temperature. Cahill's model gives the conductivity of a glass, and Slack's formula a rough one for the crystal, with no scattering calculated and the anharmonicity guessed from Poisson's ratio. In our test on 51 measured crystals, with r²SCAN's elastic constants, Slack's was typically off by a factor of 2.6, either way. The ground state's own program gives the stresses. Our own scripts fit the elastic constants to them, and apply the published formulas."}, "structure": {"cell": {"a": 5.993, "c": 11.839}, "sites": [["B", "18h", 0.1046, 0.8954, 0.3823], ["B", "18h", 0.1555, 0.8445, 0.5285], ["P", "6c", 0, 0, 0.0951]], "relaxed_in": "optB86b-vdW", "starting_structure": "a calculated one from the Materials Project"}, "values": {"longitudinal_sound_speed_of_a_polycrystal_in_km/s": 13.21, "shear_sound_speed_of_a_polycrystal_in_km/s": 8.55, "Debye_mean_of_the_sound_speeds_in_km/s": 9.38, "highest_sound_speed_in_any_direction_in_km/s": 13.52, "lowest_sound_speed_in_any_direction_in_km/s": 8.33, "acoustic_impedance_of_a_polycrystal_in_MRayl": 34.2, "Debye_temperature_from_the_elastic_constants_in_K": 1354, "least_lattice_thermal_conductivity_at_300_K_by_Cahill's_model_in_W/(m_K)": 1.8, "lattice_thermal_conductivity_at_300_K_by_Slack's_formula_in_W/(m_K)": 116.0}, "notes_on_the_results": {"notes": ["Sound, from the elastic constants by VASP's optB86b-vdW: in a polycrystal 13.21 km/s lengthwise and 8.55 in shear, from a bulk modulus of 200 GPa, a shear modulus of 189 GPa and a density of 2.59 g/cm³. Its acoustic impedance is 34.2 MRayl.", "The three waves' speeds in km/s are 13.44, 8.78 and 8.45 along a; 12.44, 8.68 and 8.68 along c. Over all directions they range from 8.33 to 13.52.", "Debye temperature: 1354 K, from a mean speed of 9.38 km/s, which is over the single crystal's directions and weights the slowest waves most.", "Cahill's model gives 1.80 W/(m K) at 300 K for the conductivity that its lattice would have as a glass, which is roughly the least that it could have.", "Slack's formula gives 120 W/(m K) at 300 K, for 14 atoms in the primitive cell and a Grüneisen parameter of 1.08, which is only guessed from Poisson's ratio, 0.14. No scattering of phonons was calculated."]}, "run_times": {"this_calculation": ["The learned potential PET-OMat, finite-difference Hessian to precondition DFT's relaxation, 4 runs (14 atoms): 12 to 14 s each on 4 vCPUs (AMD EPYC), summing to 53 s.", "VASP, optB86b-vdW relaxation in a fixed cell for the elastic constants, 4 runs (14 atoms, 175 k-points, 3 steps): 1.7 to 2.1 min each on 16 vCPUs (AMD EPYC), summing to 7.5 min.", "Together these used 2.1 vCPU-hours."]}}